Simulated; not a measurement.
{"formula": "Sc3Bi2Te", "space_group": "C2/m", "property": "orbital make-up of the electronic states", "method": {"name": "r²SCAN+rVV10, with Löwdin's projections of the states", "program": "our DFT code", "known_error": "In our tests on 61 crystals, our DFT code and VASP agreed within 0.05 eV on a centre and 1 point on a share nine times in ten, but another choice of orbitals often changes a share by 10 to 60% of itself, and typically moves a centre by 0.1 eV, or by 0.3 for an early metal's d and 0.7 for a metal's p."}, "notes": ["Our DFT code projects the states on free atoms' orbitals, made orthogonal by Löwdin's method, and our own script averages over energy, so counts and shares are approximate.", "A shell's centre is the mean energy of the middle 80% of its filled states, over all its element's atoms, and its marks are the means around their 10% and 90% points. Its count includes its share of the bonds, so a formally empty shell has one too.", "Energies are from the Fermi level, and states are counted down to −17 eV. A shell may have gaps between its marks, so its centre is a mean and needn't be a level. Weight in a distant band can pull a mark far out, and the centre too.", "Densities of states are of both spins, and are converged to about 5%, except beside narrow peaks and in dips. Those at the Fermi level are averaged over about 0.1 eV, so beside a steep edge they take in its tail.", "The rest of the states lies in shells that aren't named, such as most elements' outer s, or in no orbital, as between the atoms. Most metals' empty p shells aren't projected on, so their neighbours' counts and shares take in part of that weight.", "The d shell of Sc is wide enough to take in part of the neighbours' states, so its weight in the filled states and at the Fermi level can be too high.", "These states are calculated without spin–orbit coupling, which would split Bi 6p and Te 5p."], "structure": {"cell": {"a": 7.278, "b": 12.61, "c": 7.28, "beta": 109.48}, "sites": [["Sc", "4i", 0.2524, 0, 0.7517], ["Sc", "8j", 0.2502, 0.1658, 0.2478], ["Bi", "2a", 0, 0, 0], ["Bi", "2d", 0, 0.5, 0.5], ["Bi", "4g", 0, 0.3329, 0], ["Te", "4h", 0, 0.1666, 0.5]], "relaxed_in": "r²SCAN+rVV10", "starting_structure": "a calculated one from the Alexandria database"}, "values": {"filled_shells": {"Sc 3d": {"electrons_per_atom": 1.8, "centre_eV": -2.67, "lower_mark_eV": -7.0, "upper_mark_eV": -0.5}, "Bi 6s": {"electrons_per_atom": 1.7, "centre_eV": -11.53, "lower_mark_eV": -12.0, "upper_mark_eV": -10.7}, "Bi 6p": {"electrons_per_atom": 4.0, "centre_eV": -2.99, "lower_mark_eV": -4.9, "upper_mark_eV": -1.8}, "Te 5s": {"electrons_per_atom": 1.7, "centre_eV": -12.76, "lower_mark_eV": -13.1, "upper_mark_eV": -11.7}, "Te 5p": {"electrons_per_atom": 4.7, "centre_eV": -4.44, "lower_mark_eV": -5.5, "upper_mark_eV": -2.7}}, "states_at_the_fermi_level_per_eV_per_atom": 0.39, "mean_states_per_eV_per_atom_in_ranges_from_the_fermi_level": {"−1.5 to 0 eV": 0.18, "−0.3 to 0 eV": 0.3, "0 to 0.3 eV": 0.57, "0 to 1.5 eV": 1.66}, "shares_at_the_fermi_level_percent": {"Sc 3d": 85, "Bi 6p": 6, "Te 5p": 2, "the rest": 6}, "states_at_the_fermi_level_per_eV_per_atom_of_its_element": {"Sc 3d": 0.67, "Bi 6s": 0.003, "Bi 6p": 0.071, "Te 5s": 0.003, "Te 5p": 0.05}}, "ground_state": {"method": "r²SCAN+rVV10", "program": "our DFT code", "energy_above_hull_meV_per_atom": 17, "magnetic_order": "none"}, "notes_on_the_results": {"notes": ["Within 1.5 eV of the Fermi level the density of states, per eV and atom and averaged over about 0.1 eV, is highest (3.38) at +1.45 eV. Within 1.5 eV of the Fermi level it is lowest (0.095) at −1.00 eV."]}, "run_times": {"this_property": ["Our DFT code, r²SCAN+rVV10 single point with density of states (12 atoms, 180 k-points, 1,210-point k-mesh for the density of states): 58 s on 16 vCPUs (AMD EPYC)."]}}